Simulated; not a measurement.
{"formula": "Nb3MnGa2C2", "space_group": "P3m1", "property": "magnetocrystalline anisotropy and orbital moments", "method": {"name": "r²SCAN with spin–orbit coupling, in the projected form, by second variation, summed by tetrahedra", "program": "dft", "known_error": "On 20 ferromagnetic metals in our tests, given their measured structures and orders, it had the measured easy direction for 16 and the anisotropy constant within a factor of two for 10, but another order can reverse its sign. r²SCAN has no unique form for spins that can tilt. On 60 random magnets with small cells, in the DFT code but with smearing, older PAW data and coarser k-meshes, the spin–orbit part in its multicollinear form, which we trust less, differed from the projected form's by a median of 21%, and had the other sign for 6. In the projected form, second variation came within 10% of self-consistent runs for 56 of the 58 of those that had both."}, "notes": ["The anisotropy field is 2K/M, the magnetic hardness is √(K/μ₀M²), and the bound on the energy product is for a coercivity as large as that field.", "The anisotropy is for 0 K, and includes the dipolar energy. We haven't tested the orbital moments against measurements.", "An element's sites are numbered as they come in the structure.", "The remaining notes are on the crystal's structure and ground state.", "r²SCAN can give a metal moments that are too large, or that the real one lacks, and can choose the wrong order."], "caution": "The crystal's structure or ground state is in some doubt; see the notes after the results.", "structure": {"cell": {"a": 3.113, "c": 13.231}, "sites": [["Nb", "1a", 0, 0, 0], ["Nb", "1a", 0, 0, 0.3306], ["Nb", "1b", "1/3", "2/3", 0.5173], ["Mn", "1b", "1/3", "2/3", 0.8308], ["Ga", "1a", 0, 0, 0.6809], ["Ga", "1b", "1/3", "2/3", 0.1657], ["C", "1c", "2/3", "1/3", 0.4239], ["C", "1c", "2/3", "1/3", 0.9098]], "relaxed_in": "r²SCAN", "starting_structure": "a calculated one from the Open Quantum Materials Database"}, "values": {"anisotropy_constant_MJ_per_m3": 0.41, "anisotropy_energy_meV_per_magnetic_atom": 0.28, "easy_axis": "c", "direction_is_clear_of_the_k_point_error": true, "anisotropy_field_T": 3.2, "magnetic_hardness_parameter": 2.25, "bound_on_the_energy_product_kJ_per_m3": 20, "spin_magnetisation_T": 0.32, "orbital_moments_μB": {"spins along c": {"Nb1": 0.015, "Mn": 0.021, "Ga1": 0.0}, "spins along a": {"Nb1": 0.007, "Mn": 0.022, "Ga1": -0.002}}}, "ground_state": {"method": "r²SCAN", "program": "dft", "energy_above_hull_meV_per_atom": 72, "magnetic_order": "ferromagnetic", "kind_of_order_is_decided_in_this_method": false}, "notes_on_the_results": {"notes": ["Spin–orbit coupling is added to the collinear state by second variation. In r²SCAN the spin moments within atomic spheres are Mn 2.93, Ga1 −0.07, C2 −0.13 μB.", "The easy axis is c. Spins at right angles to it, along a, cost 0.284 meV per magnetic atom more, so K = 0.41 MJ/m³, to within about 0.09 from the k-points and how they are summed.", "In meV per magnetic atom, the energy along a less that along c is made of +0.265 from spin–orbit coupling in second variation with smearing, +0.126 from removing the smearing and −0.106 from the dipolar fields between the atoms (without a sample's shape). Half the change in each element's spin–orbit energy is Nb +0.063, Mn +0.196, Ga −0.007, C +0.000. That splits what two elements cause together equally between them, and would add up to the first part if second order were exact.", "Orbital moments are means over a site's atoms, projected on orthogonalised (Löwdin) atomic orbitals, in second variation, and positive where parallel to the atom's spin.", "The dipolar part is summed over the spin density of the run without spin–orbit coupling. It leaves out each atom's field on itself, taking an atom to be all the points that lie nearest to it. With touching spheres as the atoms, it would be −0.101 meV per magnetic atom, in place of −0.106.", "In its projected form, r²SCAN sees the spin density only along the direction that is being tested, so a tilt of the spins away from that direction has no exchange field.", "The finest k-mesh has 11,664 points. The directions' energies are summed on it by tetrahedra, which have no smearing but converge more slowly with the k-mesh. The density, the spin and orbital moments and the elements' shares have a Gaussian smearing of 0.1 eV. The PAW data and the cutoff, of 528 eV, are the defaults of the DFT code.", "The remaining notes are on the crystal's structure and ground state.", "The magnetic order is undecided, since the lowest states are too close to rank with confidence."]}, "run_times": {"this_property": ["r²SCAN single point (8 atoms, 432 k-points, spin-polarised): 33 s on 4 vCPUs (Intel Xeon).", "NumPy and SciPy, dipolar sum over the spin density: 5 s on 4 vCPUs (Intel Xeon).", "r²SCAN single point with force-theorem magnetic anisotropy, continued from the converged state, 2 runs (8 atoms, 432 k-points, spin-polarised): 4.3 min (3,456-point k-mesh for the non-self-consistent bands) and 8.2 min (11,664-point k-mesh for the non-self-consistent bands) on 4 vCPUs (Intel Xeon).", "Together these used 52 vCPU-minutes."]}}